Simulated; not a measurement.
{"formula": "Mg2IrCu3", "space_group": "R-3m", "property": "Mössbauer parameters", "of": {"nucleus": "193Ir"}, "method": {"name": "r²SCAN", "program": "dft", "known_error": "These runs use's own PAW data, which differ from the ground state's."}, "notes": ["Spin–orbit coupling is left out, which can move the gradients at and beside Ir. In our tests it moved some heavy elements' by next to nothing, and Bi's in Bi₂Se₃ by over half."], "structure": {"cell": {"a": 4.82, "c": 12.933}, "sites": [["Mg", "6c", 0, 0, 0.372], ["Ir", "3a", 0, 0, 0], ["Cu", "9d", 0.5, 0, 0.5]], "relaxed_in": "r²SCAN", "starting_structure": "a calculated one from the Alexandria database"}, "values": {"sites": {"Ir": {"isomer_shift_mm_per_s": 0.49, "quadrupole_splitting_mm_per_s": -5.28, "Vzz_1e21_V_per_m2": -34.2, "asymmetry": 0, "Vzz_axis": "along c"}}}, "ground_state": {"method": "r²SCAN", "program": "dft", "energy_above_hull_meV_per_atom": 0, "magnetic_order": "none"}, "notes_on_the_results": {"notes": ["The parameters are for atoms at rest. Velocities are for the γ ray of 73 keV. The splitting has the sign of eQVzz, for the ground level's tabulated quadrupole moment Q of +751 mb (Stone, IAEA, INDC(NDS)-0833, 2021).", "By Löwdin's projections in the DFT code, Ir's d orbitals hold 8.63 electrons, and dxy + dx²−y² − (dxz + dyz)/2 − dz² is +0.15, with z along the axis of Vzz. These counts move charge from anions to cations, so they compare only between sites with like neighbours, and to about 0.03 electron. A positive imbalance makes Vzz more positive, but uneven p orbitals, which aren't counted, often outweigh it.", "The isomer shift is against Ir metal, from the density at the nucleus by a straight line that is fitted to the measured shifts of 7 sites. So few sites make the known error itself unsure, and five of them are complex ions, which we calculated in salts of our own choice."]}, "run_times": {"this_property": ["r²SCAN single point with electric field gradients (6 atoms, 17×17×17 k-mesh): 35 s on 4 vCPUs (Intel Xeon).", "r²SCAN single point with electric field gradients on a coarser k-mesh as a check (6 atoms, 13×13×13 k-mesh): 51 s on 4 vCPUs (Intel Xeon).", "r²SCAN single point (6 atoms, 10×10×10 k-mesh): 19 s on 4 vCPUs (AMD EPYC).", "Together these used 7.0 vCPU-minutes."]}}